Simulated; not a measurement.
{"material": "amorphous SiO₂/largely crystalline HfO₂ with an oxide layer of 50% Tb and 50% Zr", "family": "dipole layers between amorphous silica and largely crystalline hafnia", "design": {"dopant": "Zr", "codopant": "Tb", "share": 50}, "added_cations_1e14_per_cm2": {"Tb": 3.63, "Zr": 3.63}, "method": "Learned potentials made this structure. NEP89 quenched the two films, and PET-MAD relaxed them, and then, with every mass set to 25 u, melted the middle of the stack at 5000 K, held it at 3200 K for 4.5 ps, cooled it to 1400 K in 9 ps and then to 100 K, and relaxed it. r²SCAN in our DFT code at 500 eV (PAW, Γ point, dipole correction) then relaxed it for up to 12 steps, towards 0.12 eV/Å. Atoms tagged 0 stayed where the potentials put them, and those tagged 2 moved as one body. The undoped stacks' and crystalline oxides' values were calculated beforehand in our DFT code, with the same PAW files. A threshold shift is the vacuum step of a blank, which is the same stack with a layer of HfO₂, less this stack's. The learned potential is poor for open 4f shells, so it melted Y in place of Tb, and only the DFT relaxation tells the two apart. There Tb is trivalent, with its 4f electrons held in the core, so their levels are left out of the gap.", "check_against_measurements": "This method missed its check: for six elements, differences between mean shifts were 0.32 V off, where 0.25 was allowed and predicting no change gives 0.44. That supports a large change's direction, and not its size. The other quantities are unchecked. No measured shift was compared for Tb. No measured shift was compared for Zr.", "limits": "There is no silicon channel, gate metal or fixed charge, and the layer was put at the interface by hand. The potentials have no explicit long-range electrostatics. PET-MAD's energies favour large dipoles more than r²SCAN's do, so it probably exaggerates differences between layers. The slab's free faces can set its gap. The melt's height is fixed by an assumed volume for each oxide, which the added thickness mostly repeats.", "note": "This is one small glass. Its step scatters from glass to glass by 0.6 to 1.2 V, depending on the layer, so only the mean of many is a prediction. A state's shares are as our DFT code divides it among the atoms, and another division would give other shares.", "caution": "Some of these results are doubtful; see the notes after them.", "zero_of_the_shifts": "The blank only adds HfO₂ to HfO₂, which should shift nothing, yet its vacuum step lies 0.26 ± 0.05 V from that of the stack with no layer, for an unknown cause. So the zero of these shifts is unsure by about that much, and those from the blank were mostly more negative than the measured ones.", "threshold_shift_of_all_cells_V": {"mean": -0.348, "standard_error": 0.06, "cells": 125, "mean_from_the_stack_with_no_layer": -0.085}, "r2SCAN": {"vacuum_step_hafnia_less_silica_eV": -1.52, "slab_gap_eV": 3.376, "highest_filled_state_shares": {"O": 0.94, "Si": 0.06, "Hf": 0.0, "Tb": 0.0, "Zr": 0.0}, "lowest_empty_state_shares": {"O": 0.43, "Si": 0.02, "Hf": 0.05, "Tb": 0.05, "Zr": 0.45}, "threshold_shift_V": -0.124, "largest_force_left_eV_per_angstrom": 0.085, "dopants": {"Tb": {"effective_coordination_number": 5.31, "oxygen_bond_angstrom": 2.298, "share_of_its_oxygens_on_Si": 0.23, "share_of_its_oxygens_on_Hf": 0.68}, "Zr": {"effective_coordination_number": 4.82, "oxygen_bond_angstrom": 2.059, "share_of_its_oxygens_on_Si": 0.33, "share_of_its_oxygens_on_Hf": 0.5}}, "Si_O_Si_bridges": 45, "oxygens_on_one_Si": 6, "O_O_bonds": 0}, "structure_from_the_learned_potentials": {"cell_angstrom": [10.5, 10.5, 29.0], "elements": "O Si Si O O Si Si O O Si O O Si O O O O O Si O O O O O O O O O Si O O Si O O O Si Si O O O Si O O O Si O O Si O O Si Si Si O Si O O O O Si O O Si Si Si O Si Si O O O O O O Hf O Hf Hf O O O O Hf Hf O Hf O O O O O O Hf Hf O O Hf Hf O O Hf O O Hf Hf O O O O Hf Hf O O Hf O O Hf O O O O O Hf O O Hf O Hf O Hf O O O O Hf O O O Hf O O O O Hf O O O O Tb O Tb O O Zr O Tb O O O Tb Zr O Zr O Zr O", "tags": "0111010000010110100011110101010100000000111101111010001110010101110110011122112221212211122212112211221222211112112111221212121112222212112211211111111111111111111111", "positions_angstrom": [[0.079, 10.281, 7.604], [8.818, 1.721, 10.915], [6.862, 5.204, 11.268], [1.026, 3.535, 9.786], [1.404, 2.57, 7.4], [6.623, 3.125, 9.076], [5.028, 10.358, 6.968], [2.867, 2.865, 5.29], [10.083, 4.404, 7.623], [9.795, 4.608, 6.012], [2.537, 8.238, 8.372], [7.787, 2.512, 10.001], [1.362, 2.436, 5.778], [8.126, 0.444, 11.715], [3.956, 0.326, 10.655], [9.0, 10.304, 5.444], [8.462, 8.433, 11.883], [5.268, 10.115, 8.547], [1.043, 3.939, 8.2], [8.203, 4.44, 5.661], [8.226, 9.524, 9.37], [5.613, 6.255, 11.523], [1.283, 2.458, 12.494], [0.234, 9.19, 9.779], [4.459, 1.349, 6.664], [0.201, 1.387, 14.4], [0.972, 0.906, 5.388], [4.41, 8.139, 10.112], [0.024, 10.211, 5.966], [1.528, 4.844, 11.924], [4.045, 9.175, 6.435], [4.535, 1.878, 10.834], [6.815, 3.069, 7.444], [0.403, 8.743, 5.445], [2.076, 5.134, 7.805], [9.358, 0.05, 8.656], [3.682, 5.298, 8.027], [0.218, 3.483, 5.251], [10.279, 6.094, 5.562], [7.656, 1.917, 5.325], [4.24, 6.686, 10.766], [0.144, 6.991, 12.385], [7.008, 4.366, 12.65], [3.262, 2.878, 10.992], [0.621, 7.326, 6.185], [3.894, 5.559, 9.636], [5.281, 2.296, 9.456], [4.906, 9.652, 10.039], [6.203, 9.574, 11.088], [2.228, 7.192, 5.974], [8.978, 6.931, 12.178], [4.264, 2.882, 6.136], [7.805, 0.562, 6.19], [8.265, 0.832, 7.735], [10.343, 2.648, 13.448], [6.531, 4.599, 9.785], [8.332, 5.951, 11.081], [6.435, 10.212, 6.186], [4.238, 3.925, 7.393], [1.468, 6.409, 11.526], [4.31, 6.599, 7.273], [1.166, 6.71, 10.007], [3.308, 7.849, 6.983], [1.78, 3.424, 11.211], [1.004, 8.054, 9.022], [9.842, 1.119, 9.838], [7.058, 3.302, 5.873], [7.841, 9.537, 10.903], [3.013, 6.861, 11.872], [5.545, 3.432, 5.256], [0.199, 7.421, 7.77], [9.321, 2.591, 12.179], [8.94, 6.53, 16.137], [1.289, 6.75, 14.971], [4.209, 3.778, 22.223], [0.327, 3.78, 23.697], [3.254, 7.219, 18.284], [5.684, 5.534, 19.616], [5.624, 5.532, 21.74], [3.094, 5.527, 21.935], [2.769, 0.276, 23.746], [5.867, 8.902, 14.596], [6.872, 2.027, 23.323], [0.574, 5.565, 19.636], [8.346, 5.528, 21.935], [6.873, 9.026, 23.323], [7.208, 0.925, 15.256], [3.142, 9.162, 17.723], [3.904, 7.365, 16.202], [8.018, 7.276, 23.747], [5.578, 3.78, 23.695], [5.622, 2.03, 21.738], [2.997, 3.83, 18.168], [1.624, 9.025, 23.325], [9.775, 0.304, 20.131], [9.694, 3.652, 20.092], [1.623, 5.526, 23.326], [4.21, 7.278, 22.224], [2.593, 4.086, 16.152], [4.49, 5.368, 17.879], [1.623, 2.027, 23.323], [0.327, 0.28, 23.697], [4.42, 3.784, 20.075], [9.46, 3.778, 22.223], [9.459, 7.279, 22.223], [0.327, 7.282, 23.699], [0.372, 2.031, 21.74], [2.078, 2.0, 18.029], [9.836, 1.963, 17.944], [0.451, 9.123, 19.672], [8.727, 7.27, 18.007], [3.096, 9.026, 21.935], [9.217, 9.122, 14.925], [7.541, 7.854, 15.172], [8.019, 0.276, 23.746], [7.16, 1.649, 18.172], [5.768, 2.215, 19.663], [1.664, 3.816, 19.716], [2.768, 7.274, 23.748], [3.095, 2.029, 21.934], [9.67, 7.245, 19.97], [8.345, 9.028, 21.935], [6.113, 2.113, 16.395], [2.769, 3.777, 23.749], [1.133, 9.528, 12.749], [9.459, 0.278, 22.222], [1.69, 7.465, 19.605], [8.554, 3.462, 18.348], [1.904, 9.655, 15.196], [4.208, 0.278, 22.222], [5.577, 0.282, 23.696], [0.374, 5.532, 21.741], [8.345, 2.029, 21.933], [5.576, 7.281, 23.699], [3.418, 0.535, 18.329], [0.374, 9.031, 21.739], [4.386, 7.086, 19.937], [4.696, 0.42, 16.578], [6.874, 5.526, 23.325], [5.624, 9.031, 21.74], [6.986, 3.863, 19.58], [1.785, 0.134, 19.61], [8.019, 3.776, 23.748], [0.581, 1.915, 19.584], [9.903, 3.948, 14.324], [4.561, 0.564, 19.935], [7.124, 6.498, 18.778], [5.652, 3.57, 15.085], [0.504, 5.131, 16.018], [6.386, 6.121, 15.208], [8.834, 0.069, 16.746], [7.805, 3.595, 16.441], [9.769, 5.22, 18.076], [7.528, 4.64, 14.592], [8.42, 6.583, 13.649], [4.307, 5.336, 15.561], [3.929, 0.14, 13.879], [4.651, 2.487, 17.94], [10.005, 8.993, 17.897], [6.137, 0.317, 13.341], [0.503, 8.395, 14.32], [5.461, 1.892, 12.119], [1.961, 0.495, 13.583], [1.864, 5.682, 17.962], [4.021, 9.302, 15.59], [7.563, 8.697, 17.009]]}, "structure_after_r2SCAN": {"cell_angstrom": [10.5, 10.5, 29.0], "elements": "O Si Si O O Si Si O O Si O O Si O O O O O Si O O O O O O O O O Si O O Si O O O Si Si O O O Si O O O Si O O Si O O Si Si Si O Si O O O O Si O O Si Si Si O Si Si O O O O O O Hf O Hf Hf O O O O Hf Hf O Hf O O O O O O Hf Hf O O Hf Hf O O Hf O O Hf Hf O O O O Hf Hf O O Hf O O Hf O O O O O Hf O O Hf O Hf O Hf O O O O Hf O O O Hf O O O O Hf O O O O Tb O Tb O O Zr O Tb O O O Tb Zr O Zr O Zr O", "tags": "0111010000010110100011110101010100000000111101111010001110010101110110011122112221212211122212112211221222211112112111221212121112222212112211211111111111111111111111", "positions_angstrom": [[0.079, 10.281, 7.604], [8.811, 1.756, 10.856], [6.947, 5.311, 11.109], [0.98, 3.545, 9.781], [1.404, 2.57, 7.4], [6.626, 3.177, 9.046], [5.028, 10.358, 6.968], [2.867, 2.865, 5.29], [10.083, 4.404, 7.623], [9.795, 4.608, 6.012], [2.537, 8.238, 8.372], [7.805, 2.583, 9.961], [1.362, 2.436, 5.778], [8.088, 0.483, 11.618], [3.945, 0.411, 10.624], [9.0, 10.304, 5.444], [8.451, 8.497, 11.84], [5.268, 10.115, 8.547], [1.043, 3.939, 8.2], [8.203, 4.44, 5.661], [8.236, 9.501, 9.322], [5.697, 6.355, 11.415], [1.287, 2.444, 12.444], [0.234, 9.145, 9.796], [4.459, 1.349, 6.664], [0.167, 1.324, 14.33], [0.972, 0.906, 5.388], [4.312, 8.213, 10.155], [0.024, 10.211, 5.966], [1.494, 4.846, 11.923], [4.045, 9.175, 6.435], [4.525, 1.964, 10.781], [6.815, 3.069, 7.444], [0.403, 8.743, 5.445], [2.076, 5.134, 7.805], [9.358, 0.05, 8.656], [3.682, 5.298, 8.027], [0.218, 3.483, 5.251], [10.279, 6.094, 5.562], [7.656, 1.917, 5.325], [4.27, 6.719, 10.734], [0.196, 7.083, 12.238], [7.138, 4.434, 12.441], [3.256, 2.962, 10.947], [0.621, 7.326, 6.185], [3.919, 5.577, 9.626], [5.281, 2.357, 9.41], [4.862, 9.702, 10.036], [6.183, 9.602, 11.034], [2.228, 7.192, 5.974], [9.047, 7.008, 11.998], [4.264, 2.882, 6.136], [7.805, 0.562, 6.19], [8.265, 0.832, 7.735], [10.354, 2.603, 13.389], [6.559, 4.684, 9.655], [8.396, 6.086, 10.853], [6.435, 10.212, 6.186], [4.238, 3.925, 7.393], [1.521, 6.402, 11.486], [4.31, 6.599, 7.273], [1.261, 6.68, 9.959], [3.308, 7.849, 6.983], [1.76, 3.442, 11.184], [1.018, 8.038, 9.018], [9.848, 1.121, 9.816], [7.058, 3.302, 5.873], [7.81, 9.56, 10.838], [3.07, 6.796, 11.881], [5.545, 3.432, 5.256], [0.199, 7.421, 7.77], [9.328, 2.579, 12.133], [9.097, 6.612, 15.851], [1.461, 6.762, 14.674], [4.46, 3.873, 21.873], [0.578, 3.876, 23.347], [3.485, 7.286, 17.948], [5.907, 5.627, 19.265], [5.876, 5.628, 21.39], [3.346, 5.623, 21.585], [3.02, 0.372, 23.396], [6.002, 8.98, 14.358], [7.124, 2.122, 22.973], [0.813, 5.674, 19.3], [8.597, 5.624, 21.585], [7.125, 9.122, 22.973], [7.463, 1.047, 14.988], [3.479, 9.241, 17.415], [4.002, 7.411, 15.856], [8.269, 7.372, 23.397], [5.829, 3.876, 23.345], [5.873, 2.126, 21.388], [3.235, 3.914, 17.848], [1.875, 9.121, 22.975], [10.021, 0.401, 19.769], [9.939, 3.735, 19.762], [1.875, 5.622, 22.976], [4.462, 7.373, 21.874], [2.772, 4.122, 15.838], [4.717, 5.451, 17.523], [1.875, 2.122, 22.973], [0.579, 0.376, 23.346], [4.651, 3.875, 19.732], [9.712, 3.873, 21.873], [9.711, 7.375, 21.873], [0.578, 7.378, 23.349], [0.624, 2.127, 21.39], [2.334, 2.086, 17.698], [10.103, 2.103, 17.591], [0.68, 9.218, 19.316], [8.941, 7.394, 17.692], [3.347, 9.122, 21.585], [9.355, 9.167, 14.576], [7.677, 7.946, 14.919], [8.27, 0.372, 23.396], [7.422, 1.752, 17.896], [6.02, 2.312, 19.347], [1.897, 3.91, 19.378], [3.02, 7.37, 23.398], [3.346, 2.125, 21.584], [9.909, 7.359, 19.635], [8.596, 9.124, 21.585], [6.357, 2.218, 16.14], [3.021, 3.872, 23.399], [1.315, 9.553, 12.561], [9.71, 0.374, 21.872], [1.921, 7.563, 19.244], [8.786, 3.56, 18.062], [1.997, 9.723, 15.036], [4.46, 0.374, 21.872], [5.828, 0.377, 23.346], [0.626, 5.628, 21.391], [8.597, 2.124, 21.583], [5.828, 7.376, 23.349], [3.685, 0.63, 18.002], [0.625, 9.126, 21.389], [4.614, 7.162, 19.599], [4.926, 0.53, 16.227], [7.125, 5.622, 22.975], [5.875, 9.126, 21.39], [7.214, 3.972, 19.273], [2.028, 0.206, 19.228], [8.271, 3.872, 23.398], [0.833, 2.0, 19.231], [9.99, 3.947, 14.203], [4.806, 0.662, 19.609], [7.343, 6.621, 18.468], [5.84, 3.636, 14.827], [0.697, 5.146, 15.769], [6.524, 6.22, 15.002], [9.172, 0.212, 16.321], [7.968, 3.722, 16.201], [9.985, 5.33, 17.775], [7.69, 4.749, 14.386], [8.508, 6.566, 13.436], [4.433, 5.404, 15.146], [4.006, 0.147, 13.64], [4.893, 2.567, 17.631], [10.284, 9.071, 17.513], [6.238, 0.439, 13.209], [0.659, 8.434, 14.123], [5.461, 2.037, 12.045], [2.067, 0.528, 13.43], [2.094, 5.75, 17.637], [4.178, 9.356, 15.334], [7.79, 8.823, 16.71]]}, "notes_on_the_results": {"known_limit": "Where our DFT code holds a lanthanide's 4f shell in the core, it uses pslibrary's PAW files with an added f projector. That projector was set by agreement with VASP, so a repeat in VASP isn't wholly independent. "}, "run_times": ["melt and quench of 2 cells with the learned potential PET-MAD, 64 runs (166 atoms): 2,493 to 5,575 s each on 4 vCPUs (AMD EPYC, Intel Xeon).", "r²SCAN relaxation in our DFT code, 127 runs (166 atoms): 112 to 939 s each on 16 vCPUs (AMD EPYC, Intel Xeon).", "HSE06 single point in our DFT code, 4 runs (166 atoms): 434 to 899 s each on 16 vCPUs (AMD EPYC, Intel Xeon)."]}